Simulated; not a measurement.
{"series": "Ce on Al's site in AlN, at each charge, as a scatterer of heat", "what_changes": "the charge", "about": "These values are gathered from the members' own records, and the series may have further members that aren't given here. A pair of members is compared in the methods that have both. The methods disagree on it if two put it in opposite orders, each by more than any stated margin, and it's otherwise too close to tell if one is within that margin. Signs are counted likewise. A percentage is null where the mean size is within the margin. Agreement between methods doesn't show that they're right.", "quantities": [{"quantity": "the thermal resistivity that 1e20 defects per cm³ add at 300 K, in m K/kW", "methods_and_checks": ["Each value is from VASP's force constants in that method, our T-matrix for one defect, and phono3py's Boltzmann equation, with our own sum over the three lowest branches. HSE06 and PBEsol take part of their force constants from r²SCAN, so the three aren't independent. Scattering by free carriers is left out, and for dopants that give them the measured added resistivity is typically four times r²SCAN's. For other impurities r²SCAN's is typically off by a factor of 1.6, either way. Both missed our pass mark of 1.5. Defects nearly always lower the conductivity, so the tally of signs says little here."], "members": [{"member": "a charge of +1", "r²SCAN": 6.35, "HSE06": 6.31, "PBEsol": 6.81}, {"member": "a charge of 0", "r²SCAN": 6.41, "HSE06": 6.52, "PBEsol": 6.79}], "agreement": {"all methods": {"on_each_member's_sign": {"agree": 2, "disagree": 0}, "on_each_pair's_order": {"agree": 0, "disagree": 1}}, "HSE06 against r²SCAN": {"on_each_member's_sign": {"agree": 2, "disagree": 0}, "on_each_pair's_order": {"agree": 1, "disagree": 0}, "mean_difference": 0.035, "mean_absolute_difference_as_percent_of_the_mean_size": 1.2, "mean_absolute_difference_in_changes_between_members_as_percent_of_their_mean_size": 250.0}, "PBEsol against r²SCAN": {"on_each_member's_sign": {"agree": 2, "disagree": 0}, "on_each_pair's_order": {"agree": 0, "disagree": 1}, "mean_difference": 0.42, "mean_absolute_difference_as_percent_of_the_mean_size": 6.6, "mean_absolute_difference_in_changes_between_members_as_percent_of_their_mean_size": 133.3}}}, {"quantity": "the fall in the conductivity, as a mean over directions, at 300 K with 1e20 defects per cm³, in per cent", "methods_and_checks": ["Each value is from VASP's force constants in that method, our T-matrix for one defect, and phono3py's Boltzmann equation, with our own sum over the three lowest branches. HSE06 and PBEsol take part of their force constants from r²SCAN, so the three aren't independent. Scattering by free carriers is left out, and for dopants that give them the measured added resistivity is typically four times r²SCAN's. For other impurities r²SCAN's is typically off by a factor of 1.6, either way. Both missed our pass mark of 1.5. Defects nearly always lower the conductivity, so the tally of signs says little here."], "members": [{"member": "a charge of +1", "r²SCAN": 68.3, "HSE06": 67.8, "PBEsol": 67.7}, {"member": "a charge of 0", "r²SCAN": 68.5, "HSE06": 68.6, "PBEsol": 67.7}], "agreement": {"margin": 1.0, "all methods": {"on_each_member's_sign": {"agree": 2, "disagree": 0}, "on_each_pair's_order": {"agree": 0, "disagree": 0, "too_close_to_tell": 1}}, "HSE06 against r²SCAN": {"on_each_member's_sign": {"agree": 2, "disagree": 0}, "on_each_pair's_order": {"agree": 0, "disagree": 0, "too_close_to_tell": 1}, "mean_difference": -0.2, "mean_absolute_difference_as_percent_of_the_mean_size": 0.4, "mean_absolute_difference_in_changes_between_members_as_percent_of_their_mean_size": null}, "PBEsol against r²SCAN": {"on_each_member's_sign": {"agree": 2, "disagree": 0}, "on_each_pair's_order": {"agree": 0, "disagree": 0, "too_close_to_tell": 1}, "mean_difference": -0.7, "mean_absolute_difference_as_percent_of_the_mean_size": 1.0, "mean_absolute_difference_in_changes_between_members_as_percent_of_their_mean_size": null}}}, {"quantity": "the guest's mean stiffness against being moved alone, as a change in per cent from that of the atom that it replaces", "methods_and_checks": ["Each value is from VASP's force constants in that method, our T-matrix for one defect, and phono3py's Boltzmann equation, with our own sum over the three lowest branches. HSE06 and PBEsol take part of their force constants from r²SCAN, so the three aren't independent. Scattering by free carriers is left out, and for dopants that give them the measured added resistivity is typically four times r²SCAN's. For other impurities r²SCAN's is typically off by a factor of 1.6, either way. Both missed our pass mark of 1.5."], "members": [{"member": "a charge of +1", "r²SCAN": -5.0, "HSE06": 0.0, "PBEsol": -5.0}, {"member": "a charge of 0", "r²SCAN": -4.0, "HSE06": -1.0, "PBEsol": -2.0}], "agreement": {"margin": 2.0, "all methods": {"on_each_member's_sign": {"agree": 0, "disagree": 0, "too_close_to_tell": 2}, "on_each_pair's_order": {"agree": 0, "disagree": 0, "too_close_to_tell": 1}}, "HSE06 against r²SCAN": {"on_each_member's_sign": {"agree": 0, "disagree": 0, "too_close_to_tell": 2}, "on_each_pair's_order": {"agree": 0, "disagree": 0, "too_close_to_tell": 1}, "mean_difference": 4.0, "mean_absolute_difference_as_percent_of_the_mean_size": 88.9, "mean_absolute_difference_in_changes_between_members_as_percent_of_their_mean_size": null}, "PBEsol against r²SCAN": {"on_each_member's_sign": {"agree": 1, "disagree": 0, "too_close_to_tell": 1}, "on_each_pair's_order": {"agree": 0, "disagree": 0, "too_close_to_tell": 1}, "mean_difference": 1.0, "mean_absolute_difference_as_percent_of_the_mean_size": 22.2, "mean_absolute_difference_in_changes_between_members_as_percent_of_their_mean_size": null}}}]}